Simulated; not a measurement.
{"formula": "LaRhGe", "space_group": "P2_1/c", "property": "relaxed structure and formation energy", "method": {"name": "r²SCAN", "program": "dft", "known_error": "On alloys and other crystals with few anions or none in our tests, it missed measured formation enthalpies by 0.05 eV per atom and volumes by 1.5% on average. Its competing phases and elements may have used any of our builds. Put on one zero, their energies agreed within 0.13 meV per atom in nine of ten, but about one magnetic run in fifty ended in another state."}, "notes": ["A learned potential took the relaxation's first steps, and DFT finished it. No distortion of lower symmetry was looked for, except any that an order of spins or orbitals brings, so the crystal may be unstable against one.", "The hull is built from a list of measured and predicted phases of these elements, in the same method. Most of those were relaxed by a learned potential and then loosely by DFT, which in a few left the potential's cell as it was.", "In our tests the cohesive energies of 22 transition metals missed by 0.4 eV per atom on average, and a compound carries its elements' errors in proportion.", "The states at the Fermi level are averaged over about 0.1 eV.", "The formation energy is relative to double hcp La, fcc Rh and diamond Ge."], "structure": {"cell": {"a": 6.003, "b": 6.588, "c": 7.416, "beta": 115.72}, "sites": [["La", "4e", 0.2078, 0.1492, 0.3731], ["Rh", "4e", 0.2541, 0.6068, 0.5786], ["Ge", "4e", 0.355, 0.5944, 0.2867]], "relaxed_in": "r²SCAN", "before_relaxation": {"source": "a calculated one from the Alexandria database", "space_group": "P2_1/c", "cell": {"a": 6.017, "b": 6.608, "c": 7.441, "beta": 116.13}, "sites": [["La", "4e", 0.206, 0.1482, 0.3737], ["Rh", "4e", 0.2464, 0.6103, 0.5754], ["Ge", "4e", 0.3581, 0.5897, 0.2876]]}}, "values": {"formation_energy_eV_per_atom": -0.869, "energy_above_hull_meV_per_atom": 116, "cohesive_energy_eV_per_atom": 5.29, "band_gap_eV": 0.0, "states_at_fermi_level_per_eV_per_atom": 0.73, "unenhanced_sommerfeld_coefficient_mJ_per_K2_per_mol_of_atoms": 1.72, "density_g_per_cm3": 7.9, "volume_Å3_per_atom": 22.02, "magnetic_order": "none", "dimensions_of_bonding": 3, "is_polar": false, "nearest_neighbours_Å": {"Rh–Ge": 2.41, "La–Rh": 2.87}, "neighbours": {"La": "7 Rh (1 at 2.87 and 6 at 3.31 to 3.96 Å), 5 Ge at 3.08 to 3.33 Å and 5 La (1 at 3.74, 2 at 3.94 and 2 at 4.06 Å) [1 more Ge at 3.88 Å]", "Rh": "3 Ge (1 at 2.41, 1 at 2.49 and 1 at 2.50 Å), 5 La (1 at 2.87 and 4 at 3.31 to 3.48 Å) and 1 Rh at 3.09 Å", "Ge": "3 Rh (1 at 2.41, 1 at 2.49 and 1 at 2.50 Å), 5 La at 3.08 to 3.33 Å and 1 Ge at 3.13 Å [1 more La at 3.88 Å]"}, "lowest_mixture_of_other_formulas": [{"formula": "La3Rh4Ge4", "space_group": "Immm", "share_of_atoms": 0.524, "formation_energy_eV_per_atom": -0.993, "structure_is_from": "the Materials Project"}, {"formula": "La4Rh4Ge3", "space_group": "C2/c", "share_of_atoms": 0.393, "formation_energy_eV_per_atom": -0.973, "structure_is_by_analogy": true}, {"formula": "La4Ge3", "space_group": "I-43d", "share_of_atoms": 0.083, "formation_energy_eV_per_atom": -0.974, "structure_is_by_analogy": true}], "energy_above_that_mixture_meV_per_atom": 115}, "notes_on_the_results": {"notes": ["The crystal lies 116 meV per atom above another structure of this formula, one from Alexandria in space group P2_1/c too but with its atoms arranged differently. That structure has a formation energy of −0.985 eV per atom and 21.9 Å³ per atom, and is listed with 12 atoms in its primitive cell. On its own mesh of k-points, that structure's gap is zero in r²SCAN.", "No lower state came from starting with parallel or opposed spins."]}, "run_times": {"relaxation_and_ground_state": ["The learned potential PET-MAD, first guess at the structure, which DFT may not use (12 atoms): 15 s on 4 vCPUs (AMD EPYC).", "r²SCAN single point, 2 runs (12 atoms): 14 s (120 k-points, light settings) and 19 s (36 k-points, spin-polarised) on 4 vCPUs (AMD EPYC).", "r²SCAN single point, 9 runs: from 9 s to 20 s (both of those: 12 atoms, 120 k-points, spin-polarised, light settings) on 16 vCPUs (AMD EPYC), summing to 2.3 min.", "r²SCAN relaxation (12 atoms, 150 k-points, 8 steps): 23 s on 16 vCPUs (AMD EPYC).", "r²SCAN single point with band energies (12 atoms, 162 k-points, bands at 256 k-points): 25 s on 16 vCPUs (AMD EPYC).", "Together these used 52 vCPU-minutes."]}}